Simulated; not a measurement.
{"formula": "Y2Cl3", "space_group": "C2/m", "property": "large polarons", "method": {"name": "r²SCAN+rVV10, by Fröhlich's model and Feynman's solution of it, from the band masses, the Born charges and the vibrations at Γ, with the response to a field in r²SCAN", "program": "dft", "known_error": "In our tests on six simple semiconductors and halides, the electrons' coupling lay within 20% of the value that follows from measurements in five (listed by Devreese, arXiv:cond-mat/0004497) and was half of it in CuCl (whose measured phonon we took from memory), and holes, edges of d or f bands and compounds of Pb, Bi or Po weren't tested."}, "notes": ["Masses are in electron masses, at the polar phonons' energy from each band edge, and α is the Fröhlich coupling. The model leaves out short-range forces, which can trap a carrier whatever its α.", "Here k is in the reciprocal vectors of the cell that is given."], "caution": "Some of these results are doubtful; see the notes after them.", "values": {"electron_frohlich_coupling": 1.48, "electron_polaron_binding_meV": 40, "electron_polaron_mass_m_e": 1.9, "hole_frohlich_coupling": null, "hole_polaron_binding_meV": null, "hole_polaron_mass_m_e": null, "mean_longitudinal_polar_phonon_meV": 26}, "structure": {"cell": {"a": 15.031, "b": 3.829, "c": 10.038, "beta": 117.7}, "sites": [["Y", "4i", 0.0894, 0, 0.4481], ["Y", "4i", 0.3629, 0, 0.2067], ["Cl", "4i", 0.1581, 0, 0.0111], ["Cl", "4i", 0.2701, 0, 0.3824], ["Cl", "4i", 0.4508, 0, 0.7684]], "relaxed_in": "r²SCAN+rVV10", "starting_structure": "a calculated one from the Materials Project"}, "ground_state": {"method": "r²SCAN+rVV10", "program": "dft", "energy_above_hull_meV_per_atom": 0, "magnetic_order": "none"}, "notes_on_the_results": {"notes": ["ε∞ is 6.63 and ε₀ is 9.76, and 1/ε∞ − 1/ε₀, as a mean over directions, is 0.0495. The longitudinal polar modes that screen most lie between 18 and 33 meV.", "Electrons, at a point near k = (1, 0.43, 0): the conductivity mass is 1.4, and α uses ⟨√m⟩² = 1.6. Summed over the polar modes, α is 1.48, and with a mean phonon of 27 meV the length √(ħ/2mω) is 9.5 Å. The polaron is bound by 39.9 meV, and its mass is 1.9. With the band's anisotropy, the coupling is taken to add to the polaron's mass as α = 1.66 would in a round band. By direction and band, the masses run from about 0.82 to 4.8 or more, so one mass stands for them only roughly. Another valley at the zone-boundary point k = (0, 0, 0.5), 0.13 eV further from the gap, is left out.", "Holes, at a point near k = (0, 0.3, 0): the conductivity mass is 2.4, and α uses ⟨√m⟩² = 3.2. Summed over the polar modes, α is 2.08, and with a mean phonon of 27 meV the length √(ħ/2mω) is 6.6 Å. The polaron is bound by 57.6 meV, and its mass is 4.2. With the band's anisotropy, the coupling is taken to add to the polaron's mass as α = 2.73 would in a round band. By direction and band, the masses run from about 1.4 to 28 or more, so one mass stands for them only roughly. None of these numbers for the holes counts as a value, since in r²SCAN+rVV10 another valley at a point near k = (0, 0.31, 0.48), or a flat stretch of the band, lies within 0.05 eV of their edge, and the model leaves that out.", "With so narrow a calculated gap, ε∞ and a light band's mass can be far off, and the polarons' values with them.", "The remaining notes are on the crystal's structure and ground state.", "At its size, the gap in r²SCAN+rVV10 is typically 20 to 40% too narrow, by our tests, and can be under half the real one."]}, "run_times": {"this_property": ["r²SCAN+rVV10 finite-difference Γ-point phonons with their ground state (10 atoms, 96 k-points): 73 s on 16 vCPUs (AMD EPYC).", "r²SCAN DFPT permittivity and Born charges with their ground state (10 atoms, 96 k-points, further k-points of its own for the field's response): 16 s on 16 vCPUs (AMD EPYC).", "r²SCAN+rVV10 single point with band energies, 2 runs (10 atoms, 96 k-points, bands at 197 k-points): 10 s each on 16 vCPUs (AMD EPYC).", "r²SCAN+rVV10 single point with band energies, 8 runs (10 atoms, 96 k-points): from 7 s (bands at 1 k-point) to 11 s (bands at 20 k-points) on 4 vCPUs (AMD EPYC), summing to 75 s.", "Together these used 34 vCPU-minutes."]}}